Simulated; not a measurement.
{"formula": "Sc5TiC4", "space_group": "C2/m", "property": "magnetic moments under pressure", "method": {"name": "r²SCAN, from cells of slightly less and more volume with the shape and atoms relaxed, at 0 K", "program": "dft", "known_error": "In our tests of r²SCAN on three strongly magnetic metals, the net moment's fall with pressure was within 12% of the measured one in two of them, but three times too small in YFe₂, and in 29 crystals whose d ln m/d ln V was 1 or more, another meta-GGA found no magnetic order in half, and typically differed by a factor of two in the rest."}, "notes": ["The remaining notes are on the crystal's structure and ground state.", "r²SCAN can give a metal moments that are too large, or that the real one lacks, and can choose the wrong order."], "values": {"log_moment_slope_with_log_volume": 0.38, "hydrostatic_bulk_modulus_GPa": 116}, "structure": {"cell": {"a": 14.24, "b": 3.271, "c": 6.566, "beta": 102.77}, "sites": [["Sc", "2a", 0, 0, 0], ["Sc", "4i", 0.3339, 0, 0.6458], ["Sc", "4i", 0.3429, 0, 0.1927], ["Ti", "2c", 0, 0, 0.5], ["C", "4i", 0.1636, 0, 0.5845], ["C", "4i", 0.4984, 0, 0.7457]], "relaxed_in": "r²SCAN", "starting_structure": "a calculated one from the Alexandria database"}, "ground_state": {"method": "r²SCAN", "program": "dft", "energy_above_hull_meV_per_atom": 61, "magnetic_order": "ferromagnetic", "kind_of_order_is_decided_in_this_method": false}, "notes_on_the_results": {"notes": ["With 2% less and more volume (steps of 0.02 in ln V), and the shape and atoms relaxed, in the same magnetic order, the pressure changes by +2.41 and −2.21 GPa, which is a bulk modulus of 116 GPa. Each 1% of volume changes a by 0.29%, b by 0.30% and c by 0.41%, and the angles too.", "The integral of the spin density's size, which is 0.13 μB per atom, changes by −0.74% when squeezed and by +0.79% when stretched, so d ln m/d ln V is 0.38. The net moment changes by −0.010 and +0.012 μB per formula unit."]}, "run_times": {"this_property": ["r²SCAN relaxation in a fixed cell, 7 runs (10 atoms, 648 k-points, spin-polarised): from 30 s to 82 s (both of those: 4 steps) on 16 vCPUs, summing to 6.4 min."]}}